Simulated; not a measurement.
{"formula": "SrCuSi2", "space_group": "Pnma", "property": "optical response and colour of a metal", "method": {"name": "r²SCAN", "program": "dft", "known_error": "In our tests on 21 metals, its reflectance near 633 nm missed the measured one by 4 percentage points in the median, but by 19 to 28 in copper, TiN and AuAl₂, and in an earlier test by 38 in VN."}, "notes": ["The spectrum is that of independent particles, without local fields or spin–orbit coupling. The free electrons' damping isn't calculated, but taken as 0.1 eV. The transitions between bands are smeared by 0.1 eV, and their lifetimes, which would smooth peaks and dips, are left out.", "A reflectance is a flat surface's at normal incidence, and the colour is that of its mirror reflection in daylight. They and ε are means over polarisations. The film is free-standing and has that mean ε, and the sunlight is AM1.5G. The sphere is far smaller than the wavelength, and a value for a range is a mean over photon energy. The dip is the lowest clear local minimum from 390 to 750 nm, and its place is only rough.", "r²SCAN puts the filled d bands of Cu too high, so any transitions from them begin too low, in a true metal by some tenths of an eV.", "The lowest plasmon is taken as the first energy at which ε₁ rises through zero with an ε₂ under 2, or under 5 if that zero is sharp. The strongest peak of energy loss can lie far higher. Over 8 eV ε₁ often grazes zero, so the plasmon can be many eV wide, and another zero could have counted. Its energy hasn't been tested against measurement."], "structure": {"cell": {"a": 7.11, "b": 4.087, "c": 10.788}, "sites": [["Sr", "4c", 0.128, 0.25, 0.1322], ["Cu", "4c", 0.131, 0.25, 0.4263], ["Si", "4c", 0.039, 0.25, 0.6458], ["Si", "4c", 0.2077, 0.25, 0.8443]], "relaxed_in": "r²SCAN", "starting_structure": "a calculated one from the Alexandria database"}, "values": {"unscreened_plasma_energy_of_free_electrons_eV": 3.13, "least_unscreened_plasma_energy_over_polarisations_eV": 2.1, "polarisation_of_plasmon_and_onset": "along b", "lowest_plasmon_eV": 14.36, "interband_onset_eV": null, "reflectance_percent": {"450 nm": 41, "550 nm": 42, "633 nm": 43, "650 nm": 43}, "permittivity_at_633_nm": {"ε1": 6.7, "ε2": 14}, "dip_in_reflectance": {"wavelength_nm": 440, "reflectance_percent": 41}, "interband_ε2": {"0.5 eV": 28, "0.75 eV": 25, "1 eV": 18, "1.25 eV": 13, "1.5 eV": 15, "2 eV": 14, "3 eV": 14, "5 eV": 7.9}, "colour_CIELAB": {"L*": 71, "a*": 0, "b*": 1, "C*": 1}, "sunlight_absorbed_by_an_opaque_piece_percent": 53, "daylight_through_a_10_nm_film_percent": 31, "width_of_hyperbolic_range_eV": 0.0, "absorption_of_a_small_sphere_in_water_um2_per_um3": {"400 to 700 nm": 13, "700 to 1350 nm": 7.3}, "mean_interband_ε2_from_800_to_2500_nm": 19}, "ground_state": {"method": "r²SCAN", "program": "dft", "energy_above_hull_meV_per_atom": 59, "magnetic_order": "none"}, "notes_on_the_results": {"notes": ["The free electrons' plasma energy is 3.13 eV (2.4 along a, 4.4 along b and 2.1 along c). The plasmon is given for light polarised along b, where the crystal conducts best. That polarisation's ε₁ first rises through zero at 1.14 eV, but with an ε₂ of 10 that is too damped to count as a plasmon. The lowest zero that is sharp, or has little loss, is the plasmon at 14.36 eV.", "For light polarised along b, the ε₂ of the transitions between bands is already over 1 at 0.3 eV, the lowest energy that is looked at, so no onset is given. A clear window, in which it stays under 1 just above the plasmon, is looked for only where the plasmon lies under 5 eV.", "At 633 nm, depending on the polarisation, it reflects 42% along a, 41% along b and 46% along c, a contrast of 6 points by the unrounded values.", "Between 0.5 and 5 eV, a small sphere of it in water absorbs with its most prominent peak at 1.17 eV, where its cross-section for each volume is 7.9 μm² per μm³ and ε is 0.92 + 10i for the polarisation that absorbs most. By 5 eV that cross-section has risen further, to 65. The sphere's plasmon needs ε₁ near −3.5 and a small ε₂.", "From 0.34 eV to 1.16 eV, ε₁ is negative for one polarisation and positive for another, and that is the widest of several such stretches. But to count as hyperbolic it has to be larger in size than ε₂ in both, and no such range is 0.05 eV wide. Within that stretch it comes nearest at 0.92 eV, where ε is −1.2 + 25i along a, −11 + 10i along b and 13 + 23i along c."]}, "run_times": {"this_property": ["r²SCAN single point with independent-particle optics (16 atoms, 192 k-points, 96-point k-mesh for the optics, 187 bands, k·p interpolation between the k-points): 5.9 min on 4 vCPUs (Intel Xeon)."]}}